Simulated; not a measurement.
{"molecule": "SbH2(vinyl)", "what": "The cross section and rate for the ionisation of dihydrido(vinyl)antimony by electrons, with its polarisability, in the gas", "formula": "C2H5Sb", "ligands": {"vinyl": "vinyl"}, "about": "Each species is calculated as one molecule in vacuum, in its lowest form found. Molecules are chosen to fill series, and some have never been made.", "series": ["The ions of MH2(vinyl), in the gas", "The ions of SbH2X, in the gas", "The ions of SbH₃₋ₙ(vinyl)ₙ, in the gas"], "method": {"structure": "The lowest form found of the neutral, a singlet, from starts that the learned potential OrbMol-v2 proposed. It was relaxed in ωB97X-D3(BJ), in PySCF.", "cross_section": "The binary-encounter-Bethe (BEB) model of Kim and Rudd (Phys. Rev. A 50, 3954), a formula with no fitted constant, on the binding and kinetic energies of Hartree–Fock orbitals from PySCF 2.15.1. Those are in def2-TZVP. The level with the largest share (93%) of the orbital that ωB97X-D3(BJ)'s ion lacks is moved to ωB97M-V's vertical ionisation energy, as is any that lies above that, and the others keep Hartree–Fock's energies, which are often too deep. The rates depend strongly on those levels, so they're rougher than the peak. It's the total over all the ions that a collision gives, but leaves out excitation followed by autoionisation. Orbitals of like energies are listed together. Atoms beyond Ne have that basis uncontracted, and SBKJC core potentials, after Huo and Kim (Chem. Phys. Lett. 319, 576). Ionisation from those cores is left out.", "on_G₀W₀'s_levels": "The same sum, on ωB97X-D3(BJ)'s orbitals in that basis, with their binding energies from PySCF's G₀W₀ (density-fitted, by analytic continuation), and with no level moved. Each estimates a band of the photoelectron spectrum, without spin–orbit coupling, though beyond about 20 eV a real band often breaks up into satellites. Levels that DFT puts deeper than 40 eV only keep DFT's energies, and are marked so. A level's make-up is Löwdin's, in the free atoms' orbitals.", "dipole_and_polarisability": "ωB97M-V without its VV10 term, in PySCF, with all electrons in x2c-TZVPPall and diffuse functions. The polarisability is the electronic part alone, from the dipole in small static fields."}, "checks_against_measurements": ["On 13 measured peak cross sections of main-group molecules (etchants, CO2 and halides of Si, Ga, Ge and Sn), BEB on Hartree–Fock's levels is off by a mean of 1.54 Å² (20.6%), and it misses the limits that were set beforehand (20% in values, 50% in their differences, and 85% of those with the right sign). Its mean signed error is -9.8%, and its largest is 3.71 Å². Its differences between related molecules are 38% off, and 10 of the 11 that are clearly not zero have the right sign. On those 13, BEB on G₀W₀'s levels is off by 22.7%, and misses the limits too. On 7 more (alcohols, oxides of nitrogen and C2H2), which are too few to judge, the two are off by 12.5% and 20.6%, or 16.1% and 19.5% with a rough value for SiMe4.", "The rates, and the cross sections away from the peak, aren't checked.", "On 240 measured photoelectron bands up to 20 eV, of 50 small closed-shell molecules with no metal (matched in order), G₀W₀ is off by a mean of 0.24 eV (1.6%) and at most 1.0 eV, which passes the limit of 3% that was set beforehand. On 58 measured first bands of closed shells, many with heavy atoms, G₀W₀ is off by a mean of 0.15 eV (1.3%) and at most 0.5 eV, which passes the limit of 3% that was set beforehand. Radicals' aren't checked.", "On 16 measured polarisabilities (of hydrides, halides, three metallocenes and OsO4), ωB97M-V is off by a mean of 0.31 Å³ (3.6%), which passes the limit of 6% that was set beforehand, as do its trends. It had no case like this one, so this counts as unchecked."], "vertical_ionisation_energy_eV": {"ωB97M-V": 9.29, "PBE0-D3(BJ)": 9.23, "r²SCAN-D4": 9.2, "B2GP-PLYP-D3(BJ)": 9.26, "CCSD(T)": 9.29}, "Hartree–Fock_orbitals_[binding_eV,kinetic_eV,electrons]": [[9.4, 13.0, 2, "moved to the ionisation energy"], [10.4, 25.2, 2], [11.9, 23.5, 2], [12.8, 13.4, 2], [15.4, 30.5, 2], [17.2, 27.2, 2], [19.5, 18.3, 2], [21.8, 26.2, 2], [28.3, 40.1, 2], [305.8, 435.9, 4]], "BEB_cross_section_Å²": {"10 eV": 0.178, "12 eV": 0.912, "15 eV": 2.48, "20 eV": 4.88, "30 eV": 8.05, "50 eV": 10.1, "70 eV": 10.2, "100 eV": 9.58, "200 eV": 7.19, "500 eV": 4.04, "1000 eV": 2.41}, "its_peak": {"eV": 62, "Å²": 10.3}, "BEB_rate_coefficient_for_Maxwellian_electrons_m³_per_s": {"kT = 2 eV": {"value": 4.5e-16, "with_the_methods'_highest_and_lowest_ionisation_energies": [4.5e-16, 4.7e-16]}, "kT = 3 eV": {"value": 3.2e-15, "with_the_methods'_highest_and_lowest_ionisation_energies": [3.2e-15, 3.3e-15]}, "kT = 5 eV": {"value": 1.8e-14, "with_the_methods'_highest_and_lowest_ionisation_energies": [1.8e-14, 1.9e-14]}, "kT = 10 eV": {"value": 8.4e-14, "with_the_methods'_highest_and_lowest_ionisation_energies": [8.4e-14, 8.5e-14]}}, "on_G₀W₀'s_levels": {"G₀W₀_levels_[binding_eV,kinetic_eV,electrons,make-up]": [[9.4, 13.9, 2, "63% Sb 5p"], [10.4, 26.4, 2, "82% C 2p"], [11.3, 23.7, 2, "38% C 2p, 31% H 1s"], [12.3, 14.2, 2, "46% H 1s, 36% Sb 5p"], [14.2, 31.7, 2, "59% C 2p, 31% H 1s"], [15.8, 27.0, 2, "62% C 2p, 28% H 1s"], [17.9, 23.6, 2, "31% H 1s, 29% C 2p"], [19.4, 21.9, 2, "30% Sb 5s, 25% H 1s"], [24.4, 40.4, 2, "65% C 2s"], [279.8, 435.4, 4, "99% C 1s", "DFT's"]], "BEB_cross_section_Å²": {"10 eV": 0.132, "12 eV": 0.896, "15 eV": 2.59, "20 eV": 5.22, "30 eV": 8.66, "50 eV": 10.8, "70 eV": 10.9, "100 eV": 10.2, "200 eV": 7.62, "500 eV": 4.28, "1000 eV": 2.54}, "its_peak": {"eV": 61, "Å²": 11.0}, "BEB_rate_coefficient_for_Maxwellian_electrons_m³_per_s": {"kT = 2 eV": 4.5e-16, "kT = 3 eV": 3.3e-15, "kT = 5 eV": 1.9e-14, "kT = 10 eV": 9e-14}, "agreement": "Its first level, at 9.43 eV, is 1% above ωB97M-V's vertical ionisation energy without its spin–orbit shift. Its peak is 7% above that on Hartree–Fock's levels, and its rate at kT = 3 eV is 3% above theirs."}, "in_ωB97M-V": {"dipole_moment_D": 0.63, "mean_polarisability_Å³": 10.5}, "atoms_in_ωB97X-D3(BJ)_Å": "Sb 0.000 0.000 0.000; H -0.574 -1.086 1.181; H -0.163 1.314 1.071; C 2.928 -0.514 -0.546; C 2.054 -0.329 0.434; H 2.631 -0.505 -1.592; H 3.984 -0.685 -0.349; H 2.388 -0.347 1.468", "run_times": ["ωB97X-D3(BJ) relaxations of a neutral species, with its vibrations, and its single points in four functionals and with spin–orbit coupling, and its ions at that structure, its Hartree–Fock orbitals and its dipole in small fields, in PySCF (8 atoms): 243 s on 4 vCPUs (AMD EPYC).", "ωB97X-D3(BJ) single points of a neutral and its cation, with the neutral's Hartree–Fock orbitals and G0W0 levels, in PySCF (8 atoms): 23 s on 4 vCPUs (AMD EPYC)."]}